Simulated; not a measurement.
{"formula": "Ta3Pt2N", "space_group": "P4_132", "property": "optical response and colour of a metal", "method": {"name": "r²SCAN", "program": "dft", "known_error": "In our tests on 21 metals, its reflectance near 633 nm missed the measured one by 4 percentage points in the median, but by 19 to 28 in copper, TiN and AuAl₂, and in an earlier test by 38 in VN."}, "notes": ["The spectrum is that of independent particles, without local fields or spin–orbit coupling. The free electrons' damping isn't calculated, but taken as 0.1 eV. The transitions between bands are smeared by 0.1 eV, and their lifetimes, which would smooth peaks and dips, are left out.", "A reflectance is a flat surface's at normal incidence, and the colour is that of its mirror reflection in daylight. They and ε are means over polarisations. The film is free-standing and has that mean ε, and the sunlight is AM1.5G. The sphere is far smaller than the wavelength, and a value for a range is a mean over photon energy.", "The lowest plasmon is taken as the first energy at which ε₁ rises through zero with an ε₂ under 2, or under 5 if that zero is sharp. The strongest peak of energy loss can lie far higher. Over 8 eV ε₁ often grazes zero, so the plasmon can be many eV wide, and another zero could have counted. Its energy hasn't been tested against measurement."], "values": {"unscreened_plasma_energy_of_free_electrons_eV": 2.18, "lowest_plasmon_eV": 18.3, "interband_onset_eV": null, "reflectance_percent": {"450 nm": 51, "550 nm": 50, "633 nm": 55, "650 nm": 55}, "permittivity_at_633_nm": {"ε1": 0.15, "ε2": 22}, "interband_ε2": {"0.5 eV": 132, "0.75 eV": 86, "1 eV": 54, "1.25 eV": 26, "1.5 eV": 25, "2 eV": 21, "3 eV": 16, "5 eV": 11}, "colour_CIELAB": {"L*": 77, "a*": 3, "b*": 0, "C*": 3}, "sunlight_absorbed_by_an_opaque_piece_percent": 40, "daylight_through_a_10_nm_film_percent": 23, "absorption_of_a_small_sphere_in_water_um2_per_um3": {"400 to 700 nm": 13, "700 to 1350 nm": 4.9}, "mean_interband_ε2_from_800_to_2500_nm": 60}, "structure": {"cell": {"a": 7.01}, "sites": [["Ta", "12d", 0.125, 0.2028, 0.4528], ["Pt", "8c", 0.0584, 0.0584, 0.0584], ["N", "4a", 0.375, 0.375, 0.375]], "relaxed_in": "r²SCAN", "starting_structure": "a calculated one from the Alexandria database"}, "ground_state": {"method": "r²SCAN", "program": "dft", "energy_above_hull_meV_per_atom": 37, "magnetic_order": "none"}, "notes_on_the_results": {"notes": ["The mean ε₁ first rises through zero at 0.34 eV, but with an ε₂ of 152 that is too damped to count as a plasmon. The lowest zero that is sharp, or has little loss, is the plasmon at 18.30 eV.", "The mean ε₂ of the transitions between bands is already over 1 at 0.3 eV, the lowest energy that is looked at, so no onset is given. A clear window, in which it stays under 1 just above the plasmon, is looked for only where the plasmon lies under 5 eV.", "The absorption of a small sphere of it in water has no strong, clear peak between 0.5 and 5 eV, but rises to 42 μm² per μm³ by 5 eV. The sphere's plasmon needs ε₁ near −3.5 and a small ε₂."]}, "run_times": {"this_property": ["r²SCAN single point with independent-particle optics (24 atoms, 256 k-points, 368 bands, k·p interpolation between the k-points): 11 min on 4 vCPUs (Intel Xeon)."]}}